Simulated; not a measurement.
{"formula": "C4H9Li2MoNO9", "space_group": "C2/m", "property": "effective masses", "method": {"name": "r²SCAN+U+rVV10 without spin–orbit coupling or phonons, as the bare bands' conductivity masses, averaged over each edge's carriers at 300 K", "program": "The DFT code and BoltzTraP2 26.3.1"}, "notes": ["A carrier's mass is the harmonic mean over directions.", "The distance to the next band is the least at one k-point, among the states within 0.1 eV of the edge.", "A density-of-states mass gives the effective density of states at 300 K, and can lie under the conductivity mass where a band isn't parabolic.", "Values are capped at 50 mₑ. A heavier mass is only rough, and the interpolation's noise can make it far too light.", "Coordinates of k are in the reciprocal axes of the conventional cell.", "The remaining notes are on the crystal's structure and ground state.", "In our tests on oxides, the gap in r²SCAN with a U missed measured ones by 0.5 eV on average, and was about as often too wide as too narrow."], "caution": "Some of these results are doubtful; see the notes after them.", "structure": {"cell": {"a": 12.812, "b": 14.209, "c": 5.093, "beta": 96.19}, "sites": [["Li", "4g", 0, 0.0993, 0], ["Li", "4h", 0, 0.217, 0.5], ["Mo", "4i", 0.1475, 0, 0.5429], ["C", "8j", 0.1524, 0.4129, 0.6642], ["C", "8j", 0.1569, 0.3724, 0.3907], ["O", "4i", 0.0962, 0, 0.8489], ["O", "8j", 0.0935, 0.2073, 0.8594], ["O", "8j", 0.0956, 0.0975, 0.3682], ["O", "8j", 0.0932, 0.3104, 0.3095], ["O", "8j", 0.2302, 0.4031, 0.2623], ["N", "4i", 0.2867, 0, 0.2934], ["H", "4i", 0.2498, 0, 0.1054], ["H", "8j", 0.071, 0.4209, 0.7065], ["H", "8j", 0.0997, 0.2474, 1.018], ["H", "8j", 0.161, 0.1771, 0.8516], ["H", "8j", 0.1873, 0.3599, 0.8018]], "relaxed_in": "r²SCAN+U+rVV10 (U = 2.7 eV on Mo)", "starting_structure": "a measured one from the Crystallography Open Database"}, "values": {"electron_mass_mₑ": 30, "electron_masses_by_direction_mₑ": {"along c": 11, "along b": "over 50", "normal to the bc plane": "over 50"}, "electron_density_of_states_mass_mₑ": 13, "effective_density_of_conduction_states_at_300_K_per_cm3": 1.1e+21, "conduction_bottom_at": "Γ", "distance_to_the_next_conduction_band_eV": 0.09, "hole_mass_mₑ": 5.9, "hole_masses_by_direction_mₑ": {"at 5° from c": 2.4, "at 5° from the normal to the bc plane": 12, "along b": "over 50"}, "hole_density_of_states_mass_mₑ": 6.3, "effective_density_of_valence_states_at_300_K_per_cm3": 4e+20, "valence_top_at": "zone-boundary point k = (0, 1, 0)", "distance_to_the_next_valence_band_eV": 0.07}, "ground_state": {"method": "r²SCAN+U+rVV10", "program": "dft", "energy_above_hull_meV_per_atom": 104, "magnetic_order": "none"}, "notes_on_the_results": {"notes": ["Electrons, whose edge lies at Γ: 11.4 mₑ along c, 170 along b and 190 normal to the bc plane, with a harmonic mean of 30.4. Their density-of-states mass, with all bands and valleys, is 12.7 mₑ. At the edge's own wavevector, the next band lies 0.26 eV higher. Among the states within 0.1 eV of the edge, that vertical distance falls to about 0.09 eV.", "Holes, whose edge lies at the zone-boundary point k = (0, 1, 0): 2.44 mₑ at 5° from c, 11.9 at 5° from the normal to the bc plane and 89 along b, with a harmonic mean of 5.94. Their density-of-states mass, with all bands and valleys, is 6.34 mₑ. At the edge's own wavevector, the next band lies 0.25 eV lower. Among the states within 0.1 eV of the edge, that vertical distance falls to about 0.07 eV."], "on_the_method": {"known_error": "We have no test on bands as narrow as its electrons' and holes', whose masses depend strongly on the functional and the U, and whose real carriers often hop as small polarons."}}, "run_times": {"this_property": ["r²SCAN+U+rVV10 single point with band energies, 5 runs (52 atoms, 90 k-points): from 10 s (bands at 1 k-point) to 1.7 min (bands at 320 k-points) on 16 vCPUs, summing to 3.5 min.", "BoltzTraP2, band interpolation and Boltzmann transport (52 atoms, 11 bands, 242 irreducible k-points): 5 s on 4 vCPUs (AMD EPYC).", "Together these used 56 vCPU-minutes."]}}